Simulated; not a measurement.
{"formula": "Ti5Zn2Sn", "space_group": "I4/mmm", "property": "Bader charges", "method": {"name": "r²SCAN, with Bader's analysis of the density", "program": "our DFT code", "known_error": "In our tests on over 100 crystals, our DFT code's and VASP's mean charges of an element differed by 0.01 e in the median, and by about 0.3 e at most, in perchlorates, where our DFT code's match a calculation with all the electrons."}, "notes": ["Sites are numbered by element in the order of the structure's list, and are given only where an element's atoms differ by 0.05 e or more.", "A Bader charge is not an oxidation state: in a salt it's usually smaller, and in an alloy it also counts how the atoms share the space.", "Our own script averages the atoms' charges, and gives any maximum of the density on a bond between two like atoms of a non-metal or metalloid to those atoms.", "Electrons between the atoms, as in an electride, count as an atom's unless the density has a maximum there.", "The values leave out spin–orbit coupling.", "The remaining notes are on the crystal's structure and ground state.", "r²SCAN can give a metal moments that are too large, or that the real one lacks, and can choose the wrong order."], "caution": "The crystal's structure or ground state is in some doubt; see the notes after the results.", "structure": {"cell": {"a": 4.043, "c": 16.431}, "sites": [["Ti", "2a", 0, 0, 0], ["Ti", "8g", 0, 0.5, 0.1342], ["Zn", "4e", 0, 0, 0.2498], ["Sn", "2b", 0, 0, 0.5]], "relaxed_in": "r²SCAN", "starting_structure": "a calculated one from the Alexandria database"}, "values": {"mean_charges_e": {"Ti": 0.76, "Zn": -1.07, "Sn": -1.68}, "charges_of_unlike_sites_e": {"Ti1": 0.6, "Ti2": 0.8}, "mean_basin_volumes_Å3": {"Ti": 13.6, "Zn": 19.1, "Sn": 27.9}}, "ground_state": {"method": "r²SCAN", "program": "our DFT code", "energy_above_hull_meV_per_atom": 25, "magnetic_order": "ferrimagnetic", "kind_of_order_is_decided_in_this_method": false}, "notes_on_the_results": {"notes": ["The remaining notes are on the crystal's structure and ground state.", "The magnetic order is undecided, since the lowest states are too close to rank with confidence."]}, "run_times": {"this_property": ["Our DFT code, r²SCAN single point with Bader charges (8 atoms, 784 k-points, spin-polarised): 69 s on 4 vCPUs (AMD EPYC)."]}}